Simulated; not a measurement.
{"formula": "Ba2YF8", "space_group": "C2/m", "property": "magnetic ground state among collinear orders", "method": {"name": "r²SCAN", "program": "dft", "known_error": "On oxides and halides that come out as metals without a U in our tests, it told rightly whether a magnet has a net moment or is an antiferromagnet in 25 of 44, and gave moments to 32 of 38 that have no magnetic order. Its competing phases and elements may have used one too. Put on one zero, their energies agreed within 0.13 meV per atom in nine of ten, but about one magnetic run in fifty ended in another state."}, "notes": ["The moments are spins alone, and a site's is that within a sphere whose radius is about 0.4 of its atom's shortest bond.", "A label such as F1 counts that element's sites, in the structure's order.", "r²SCAN can give a metal moments that are too large, or that the real one lacks, and can choose the wrong order."], "caution": "Some of these results are doubtful; see the notes after them.", "structure": {"cell": {"a": 14.59, "b": 4.278, "c": 5.847, "beta": 113.98}, "sites": [["Ba", "4i", 0.3325, 0, 0.3206], ["Y", "2a", 0, 0, 0], ["F", "4i", 0.1089, 0, 0.3928], ["F", "4i", 0.1387, 0, 0.9333], ["F", "4i", 0.287, 0, 0.7319], ["F", "4i", 0.4942, 0, 0.2053]], "relaxed_in": "r²SCAN", "starting_structure": "a calculated one from the Alexandria database"}, "values": {"magnetic_order": "ferromagnetic", "kind_of_order_is_decided_in_this_method": false, "net_moment_μB_per_formula_unit": 1.0, "magnetisation_T": 0.07, "site_moments_μB": {"F1": 0.11, "F2": 0.03, "F3": 0.32, "F4": 0.05}, "spin_polarisation_at_fermi_level_percent": -100, "whole_band_gap_of_the_insulating_spin_eV": 8.45, "list_of_orders": [{"order": "parallel spins", "energy_meV_per_magnetic_atom": 0}, {"order": "spins opposed in none of the F3–F3 pairs at 3.27 Å, half at 4.28 Å and all at 5.85 Å", "energy_meV_per_magnetic_atom": 2.4}, {"order": "spins opposed in 1/4 of the F3–F3 pairs at 3.27 Å, 5/8 at 4.28 Å and all at 5.85 Å", "energy_meV_per_magnetic_atom": 3.8}, {"order": "spins opposed in all of the F3–F3 pairs at 3.27 Å, none at 4.28 Å and all at 5.85 Å", "energy_meV_per_magnetic_atom": 5.1}]}, "ground_state": {"method": "r²SCAN", "program": "dft", "energy_above_hull_meV_per_atom": 94}, "notes_on_the_results": {"notes": ["By their coarse meshes of k-points, the list's energies can be several meV off.", "The polarisation is averaged over about 0.1 eV, and is negative since it favours the minority spin.", "The magnetic order is undecided, since the lowest states are too close to rank with confidence. One of them has opposed spins and no net moment, and the values are for another.", "This is the lowest state found from 14 collinear starts. The list's distances and energies, per magnetic atom, are from rougher runs with fewer k-points, on the structure relaxed from parallel spins. With the full k-points, and relaxed only where that promised a gain, the best other state lies 2.4 meV per magnetic atom higher. The list leaves out further states, from +5.2 up. The atoms that count as magnetic here are 1/4 of the F.", "The ground state's Fermi level lies about 0.2 eV below a gap of about 8.0 eV, with 1 hole between them for every 11 atoms. It is a half-metal, with its gap in the majority spin. The crystal's carriers and moments are those of holes in its anions' p bands. A functional without exact exchange spreads such holes too far, and so can a hybrid on the same symmetric structure. A real crystal would probably trap them, on single anions or in bonds between two, and not be a magnetic metal."]}}